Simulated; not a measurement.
{"formula": "BaRhPdIn2", "space_group": "P4/nmm", "property": "plasma frequency and Fermi velocity", "method": {"name": "r²SCAN", "program": "The DFT code and BoltzTraP2 26.3.1", "known_error": "In our tests on 28 metals, its plasma frequencies missed the measured ones by 13% in the median and were mostly too high, most of all in the magnets Fe and FeSn, at 1.7 and 2.6 times the measured."}, "notes": ["BoltzTraP2 interpolated the bands from 228 irreducible k-points. The sums over the Fermi surface are at 300 K, without spin–orbit coupling. The plasma frequency is Drude's, unscreened. All electrons are taken to have one mean free path λ, which isn't calculated. Correlations that make electrons heavier are left out."], "values": {"plasma_frequency_eV": 3.97, "rms_fermi_velocity_1e5_m_per_s": 5.07, "resistivity_times_mean_free_path_1e-16_ohm_m2": 16.7, "lowest_plasma_frequency_eV": 3.0, "highest_plasma_frequency_eV": 4.37, "resistivity_times_mean_free_path_along_best_axis_1e-16_ohm_m2": 14.1, "resistivity_times_mean_free_path_along_worst_axis_1e-16_ohm_m2": 26.7}, "structure": {"origin_choice": 2, "cell": {"a": 4.802, "c": 10.491}, "sites": [["Ba", "2c", 0.25, 0.25, 0.2391], ["Rh", "2c", 0.25, 0.25, 0.6199], ["Pd", "2a", 0.75, 0.25, 0], ["In", "2b", 0.75, 0.25, 0.5], ["In", "2c", 0.25, 0.25, 0.8763]], "relaxed_in": "r²SCAN", "starting_structure": "a calculated one from the Open Quantum Materials Database"}, "ground_state": {"method": "r²SCAN", "program": "dft", "energy_above_hull_meV_per_atom": 33, "magnetic_order": "none"}, "notes_on_the_results": {"notes": ["The plasma frequency is 4.37 eV in the ab plane and 3.00 along c, with a root mean square of 3.97. On their own k-mesh, these sums have 0.57 states per eV and atom at the Fermi level.", "The resistivity times λ is 14.1 × 10⁻¹⁶ Ω m² in the ab plane and 26.7 along c, with a harmonic mean of 16.7."]}, "run_times": {"this_property": ["r²SCAN single point with band energies (10 atoms, 192 k-points, bands at 40 k-points): 19 s on 4 vCPUs (AMD EPYC).", "r²SCAN single point with band energies, 4 runs (10 atoms, 192 k-points): from 13 s (bands at 228 k-points) to 22 s (bands at 320 k-points) on 16 vCPUs (AMD EPYC), summing to 71 s.", "BoltzTraP2, band interpolation and Boltzmann transport, 3 runs (10 atoms, 9 bands): from 4 s (40 irreducible k-points) to 5 s (228 irreducible k-points) on 4 vCPUs (AMD EPYC), summing to 14 s.", "Together these used 21 vCPU-minutes."]}}